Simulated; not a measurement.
{"title": "Diffusion of Pt through WSi₂, by Si vacancies", "series": ["Guests in WSi₂, on the Si site", "Pt in silicides, on a non-metal's site"], "method": "Plane-wave PAW DFT in our DFT code, in a neutral periodic cell of the ideal crystal, of fixed size, at 0 K, with no zero-point energy or spin–orbit coupling. The learned potential PET-OMat-S 1.0 proposed starting structures, and gives none of the values. r²SCAN relaxed them with quicker settings: a 2×2×2 k-mesh, a smearing of 0.2 eV, coarser grids, larger cores for a host's late metals, and plane waves that fade out around 390 eV. r²SCAN's energies are single points at those structures, on a 5×5×5 mesh (interpolated from a coarser one) with that cutoff at 570 eV and a search for lower electronic and magnetic states, and are extrapolated from a smearing of 0.1 eV to none. PBEsol, RPBE and optB86b-vdW gave single points on the coarse mesh, with spin only where r²SCAN has moments and with those structures stretched to each one's own lattice, and take r²SCAN's correction for the mesh.", "search": "The potential found 14 forms and tried 42 paths between them. r²SCAN then made 15 relaxations, screened the saddles that could matter by single points, and made 6 climbing-image elastic bands, from bent starts. No saddle's vibrations were calculated. The search allows one vacancy, within 4.7 Å of the guest, and at most one host atom on a wrong site, so it leaves out clusters of vacancies. This is diffusion through the perfect lattice, while in a real film grain boundaries are often much faster.", "definitions": "The migration barrier is the highest saddle of the lowest path found on which the guest can travel without end, over the defect's lowest form. The pair has to travel as a whole, so the vacancy must also get round the guest, or leave it and come back. A binding energy is positive where the two attract. The activation energies are the highest saddle over the lone guest on its site, with and without the cost of making the vacancy, and hold at low temperature while few guests are paired. But where a vacancy costs less than the binding energy, most guests on these sites are paired in equilibrium, so the one with equilibrium vacancies counts from the pair, and equals the migration barrier. Clusters aren't allowed for. A guest that prefers another sort of site has to pay that difference too. A removed host atom goes to a reservoir at either of two limits. Each is where the host meets that pure element (body-centred cubic W; diamond-cubic Si) or, if that comes first, where the other element's vacancies cost nothing. Each method has its own limits, which are named as in r²SCAN. These are outer bounds, which ignore antisites, the host's other compounds and any that the guest would form. A relaxation volume is by how much the defect would swell the crystal at a fixed shape (which the bulk modulus also assumes), and directions are on the conventional cell's three axes.", "known_errors": "Against measurements, the main method's activation energies with equilibrium vacancies, taken at a pure element's chemical potential or midway between the two and not at these records' narrower limits, were 51% off on average (2.25 eV, and at worst 101% too high, for Mo in MoSi₂) for 10 cases in TiC, ZrC, NbC, NiAl, MoSi₂, TiSi₂, CoSi₂ and TiN, and 9 were too high. That misses our mark for the values. The other functionals erred alike. The cell's size and the search's limits explain a part. The rest, which wasn't tested, is probably that real samples are off stoichiometry, and diffuse by clusters of defects or along boundaries. So diffusion in a real film may be many decades faster. The barrier wasn't checked apart from the other terms. In tests, a final mesh 1.6 times as dense moved 9 barriers by 0.01 eV on average (0.4% of their size, and 0.03 eV at most), and 21 vacancies' formation energies by 0.03 eV on average (1.4% of their size, and 0.13 eV at most). Cells of twice the size moved 14 barriers by 0.09 eV on average (3.0% of their size, and 0.39 eV at most), and 12 vacancies' formation energies by 0.07 eV on average (2.3% of their size, and 0.29 eV at most). VASP in our DFT code's place moved 7 barriers by 0.01 eV on average (0.3% of their size, and 0.02 eV at most), and 4 vacancies' formation energies by 0.01 eV on average (0.3% of their size, and 0.02 eV at most). The search can miss a lower path or form. Of 53 routes that a test searched again, twice as hard and with other potentials, 4 ended with a saddle or a resting form over 0.1 eV lower, and 2 with one that much higher, by up to 23% of the barrier. Binding energies are less sure in proportion. The denser mesh moved 7 of them by 0.03 eV on average (9% of their size, and 0.06 eV at most), and the larger cells moved 10 by 0.04 eV (10%, and 0.14 eV at most).", "doubts": ["Some of these results are doubtful; see the notes after them."], "host": {"name": "WSi₂", "structure": "tetragonal MoSi₂ type", "space_group": "I4/mmm (139)", "r²SCAN lattice constants, Å": [3.212, 3.212, 7.804], "r²SCAN bulk modulus, GPa": 234, "supercell": "192 sites, at least 15.03 Å from their images", "formation energy, eV per atom": {"r²SCAN": -0.31, "PBEsol": -0.45, "RPBE": -0.3, "optB86b-vdW": -0.31}, "r²SCAN mean Bader charges, e": {"W": 0.1, "Si": -0.05}, "r²SCAN chemical potentials, in eV from the pure elements'": {"Si-rich": {"W": -0.93, "Si": 0.0}}}, "values": {"migration barrier, eV": {"r²SCAN": 0.67, "PBEsol": 0.59, "RPBE": 0.53, "optB86b-vdW": 0.52}, "vacancy's formation energy, eV": {"against pure Si": {"PBEsol": 2.3, "RPBE": 1.8, "optB86b-vdW": 1.94}, "Si-rich": {"PBEsol": 2.3, "RPBE": 1.8, "optB86b-vdW": 1.94}}, "activation energy with equilibrium vacancies, eV": {"Si-rich": {"r²SCAN": 2.78, "PBEsol": 2.97, "RPBE": 2.42, "optB86b-vdW": 2.54}}, "binding energy of the lowest pair, eV": {"r²SCAN": -0.08, "PBEsol": -0.08, "RPBE": -0.08, "optB86b-vdW": -0.08}, "activation energy at a fixed concentration of vacancies, eV": {"r²SCAN": 0.75, "PBEsol": 0.66, "RPBE": 0.62, "optB86b-vdW": 0.6}, "r²SCAN binding energy of a pair 4.51 Å apart, partly with the quicker settings, eV": -0.31, "the path's highest hop that moves the guest": {"in which": "the guest moves 1.1 Å", "its top over the lowest pair, eV": {"r²SCAN": 0.33, "PBEsol": 0.33, "RPBE": 0.31, "optB86b-vdW": 0.31}}, "directions": "That barrier is for travel within the (0 0 1) plane or any equivalent. A vacancy that goes further than 4.7 Å from the guest wasn't tried, and might open more directions at that barrier.", "migration barrier in all three dimensions (an upper bound), eV": {"r²SCAN": 2.65, "PBEsol": 2.6, "RPBE": 2.39, "optB86b-vdW": 2.36}}, "rates": {"about": "Each is log₁₀ of a rate in s⁻¹, as ν exp(−E/kT) with that functional's energy. ν is 4.2 THz, the frequency in a sine-shaped well of the limiting hop's r²SCAN height, length and mass. That leaves out the entropy and the number of equivalent hops, which can add two or more decades, and an error of 0.1 eV is 0.75 decades at 400 °C.", "one pair's passages over the highest saddle": {"100 °C": {"r²SCAN": 3.5, "PBEsol": 4.7, "RPBE": 5.4, "optB86b-vdW": 5.6}, "400 °C": {"r²SCAN": 7.6, "PBEsol": 8.2, "RPBE": 8.6, "optB86b-vdW": 8.7}, "800 °C": {"r²SCAN": 9.5, "PBEsol": 9.9, "RPBE": 10.1, "optB86b-vdW": 10.2}}}, "the lowest form, in r²SCAN": {"form": "The guest is on a site of Si, 0.23 Å from its centre. Empty site: Si (2.4 Å from the guest).", "guest's nearest atoms' distances, Å": {"Si": [2.46, 2.46, 2.64, 2.72, 3.0, 3.0], "W": [2.63, 2.65, 2.79, 2.79, 2.81]}, "guest's Bader charge, e": -1.13, "guest's Bader volume, Å³": 18.5, "guest's moment, μB": 0.0, "relaxation volume, Å³": 3.2, "atoms around the guest (x y z from it, Å)": "Si -1.62 -1.44 -1.16; Si 1.44 1.62 -1.16; W -0.17 0.17 -2.62; Si -1.68 1.68 -1.16; W 1.51 -1.51 1.57; Si -0.12 0.12 2.71; W -1.77 -1.53 1.51; W 1.53 1.77 1.51; W -1.71 1.71 1.44; Si -0.05 -3.00 0.14; Si 3.00 0.05 0.14; Si -3.29 0.09 0.16; Si -0.09 3.29 0.16"}, "the highest saddle, in r²SCAN": {"on a hop in which": "an atom of Si moves 2.38 Å", "that atom's nearest atoms' distances, Å": {"W": [2.38, 2.42], "Pt": [2.38], "Si": [2.55, 2.63, 2.7]}, "guest's nearest atoms' distances, Å": {"Si": [2.38, 2.5, 2.53, 2.55, 2.63], "W": [2.67, 2.74, 2.75, 2.76, 2.8]}, "guest's Bader charge, e": -1.43, "guest's Bader volume, Å³": 18.1, "guest's moment, μB": 0.0, "relaxation volume, Å³": 6.4}, "path": {"about": "Energies here are r²SCAN's with the quicker settings, over form A, which is the lowest with the final ones. These hops can be repeated without end, and each round advances the guest by 1.61 Å along [0 1 0] on average.", "forms": {"A": {"energy, eV": 0.0, "form": "The guest is on a site of Si, 0.23 Å from its centre. Empty site: Si (2.4 Å from the guest)."}, "B": {"energy, eV": 0.33, "form": "The guest is on a site of Si, 0.17 Å from its centre. Empty site: Si (3.1 Å from the guest)."}, "C": {"energy, eV": 0.11, "form": "The guest lies off the sites, 1.31 Å from the nearest. Empty sites: Si (1.3 Å from the guest), Si (1.3 Å from the guest)."}}, "hops": [{"from": "A", "to": "B", "in which": "an atom of Si moves 2.38 Å", "top, eV": 0.59}, {"from": "B", "to": "A", "in which": "an atom of Si moves 2.38 Å", "top, eV": 0.59}, {"from": "A", "to": "C", "in which": "the guest moves 1.1 Å", "top, eV": 0.32}, {"from": "C", "to": "A", "in which": "the guest moves 1.1 Å", "top, eV": 0.32}]}, "notes_on_the_results": {"doubts": ["In r²SCAN the guest and a vacancy on the Si sites still repel by 0.31 eV when 4.51 Å apart. If that comes from the cell's size, that site's solution, binding and activation energies are off by up to as much."]}, "run_times": ["r²SCAN relaxation of the perfect supercell, in our DFT code (192 atoms): 130 s on 16 vCPUs (AMD EPYC).", "r²SCAN single points at the full cutoff, on the fine mesh with a search for lower electronic states, and on the coarse mesh, in our DFT code, 7 runs (191 to 192 atoms): 888 to 1,795 s each on 32 vCPUs (AMD EPYC, Intel Xeon).", "single points in PBEsol, RPBE, optB86b-vdW, in our DFT code, 4 runs (191 to 192 atoms): 516 to 1,532 s each on 8 vCPUs (AMD EPYC, Intel Xeon).", "relaxations of a reference crystal or molecule in each functional, in our DFT code, 8 runs (1 to 8 atoms): 9 to 91 s each on 8 vCPUs (AMD EPYC).", "a search for forms and paths with the learned potential PET-OMat-S 1.0, which only proposes structures (191 atoms): 569 s on 8 vCPUs (AMD EPYC).", "a stretch of the search for the lowest path, which is many r²SCAN relaxations and elastic bands, in our DFT code, 3 runs (191 atoms): 1,234 to 3,160 s each on 16 vCPUs (AMD EPYC, Intel Xeon).", "a search for single sites' forms with the learned potential PET-OMat-S 1.0, which only proposes structures, 2 runs (191 to 192 atoms): 73 to 248 s each on 4 vCPUs (AMD EPYC, Intel Xeon).", "r²SCAN relaxations of one site, in our DFT code, 2 runs (191 to 192 atoms): 141 to 167 s each on 8 vCPUs (AMD EPYC)."]}